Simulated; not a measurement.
{"formula": "Ba2EuCu3O7", "space_group": "Pmmm", "property": "relaxed structure and formation energy", "method": {"name": "r²SCAN", "program": "dft", "known_error": "On oxides and halides in our tests, it missed measured formation enthalpies by 0.07 eV per atom and volumes by 1% on average. Its competing phases and elements may have used one too. Put on one zero, their energies agreed within 0.13 meV per atom in nine of ten, but about one magnetic run in fifty ended in another state."}, "notes": ["A learned potential took the relaxation's first steps, and DFT finished it. No distortion of lower symmetry was looked for, except any that an order of spins or orbitals brings, so the crystal may be unstable against one.", "The hull is built from a list of measured and predicted phases of these elements, in the same method. Most of those were relaxed by a learned potential and then loosely by DFT, which in a few left the potential's cell as it was.", "In our tests the cohesive energies of 22 transition metals missed by 0.4 eV per atom on average, and a compound carries its elements' errors in proportion.", "The states at the Fermi level are averaged over about 0.1 eV.", "A label such as Cu1 counts that element's sites, in the structure's order.", "The formation energy is relative to bcc Ba, distorted bcc Eu (antiferromagnetic in r²SCAN), fcc Cu and O₂ molecules.", "Our list of phases has no other structure of this formula, so none was compared.", "r²SCAN puts Eu's filled 4f levels too high, which narrows the gap of a compound of divalent Eu or closes it, and its volume can be 5% too small. It also binds trivalent Eu too weakly, by about 0.6 eV for each Eu atom beyond its usual error, in our test against measurement. r²SCAN binds monovalent Cu in oxides too weakly against divalent Cu and the metal, by about 0.1 eV for each Cu atom in our test against measurement. So it makes Cu₂O unstable against CuO and Cu, though the real one is stable.", "Without a U, r²SCAN can turn an insulating oxide or halide with moments into a metal.", "r²SCAN can give a metal moments that are too large, or that the real one lacks, and can choose the wrong order."], "caution": "Some of these results are doubtful; see the notes after them.", "structure": {"cell": {"a": 3.841, "b": 3.882, "c": 11.678}, "sites": [["Ba", "2q", 0, 0, 0.319], ["Eu", "1a", 0, 0, 0], ["Cu", "1h", 0.5, 0.5, 0.5], ["Cu", "2t", 0.5, 0.5, 0.1484], ["O", "1d", 0.5, 0, 0.5], ["O", "2r", 0, 0.5, 0.1269], ["O", "2s", 0.5, 0, 0.1265], ["O", "2t", 0.5, 0.5, 0.3419]], "relaxed_in": "r²SCAN", "before_relaxation": {"source": "a calculated one from the Materials Project", "space_group": "Pmmm", "cell": {"a": 3.854, "b": 3.948, "c": 11.782}, "sites": [["Ba", "2q", 0, 0, 0.3186], ["Eu", "1a", 0, 0, 0], ["Cu", "1h", 0.5, 0.5, 0.5], ["Cu", "2t", 0.5, 0.5, 0.1496], ["O", "1d", 0.5, 0, 0.5], ["O", "2r", 0, 0.5, 0.1264], ["O", "2s", 0.5, 0, 0.129], ["O", "2t", 0.5, 0.5, 0.3416]]}}, "values": {"formation_energy_eV_per_atom": -1.931, "energy_above_hull_meV_per_atom": 1, "cohesive_energy_eV_per_atom": 4.84, "band_gap_eV": 0.0, "states_at_fermi_level_per_eV_per_atom": 0.23, "unenhanced_sommerfeld_coefficient_mJ_per_K2_per_mol_of_atoms": 0.53, "density_g_per_cm3": 6.95, "volume_Å3_per_atom": 13.4, "magnetic_order": "antiferromagnetic", "kind_of_order_is_decided_in_this_method": true, "net_moment_μB_per_formula_unit": 0.0, "dimensions_of_bonding": 3, "is_polar": false, "nearest_neighbours_Å": {"Cu–O": 1.85, "Eu–O": 2.42, "Ba–O": 2.74}, "neighbours": {"Ba": "10 O at 2.74 to 2.97 Å", "Eu": "8 O (4 at 2.42 and 4 at 2.44 Å) [EuO₈ cube]", "Cu1": "4 O (2 at 1.85 and 2 at 1.94 Å) [CuO₄ square]", "Cu2": "5 O (2 at 1.94, 2 at 1.96 and 1 at 2.26 Å) [CuO₅ square pyramid]", "O1": "2 Cu at 1.94 Å (180° apart) and 4 Ba at 2.86 Å", "O2 and O3": "2 Cu at 1.94 to 1.96 Å (165° apart), 2 Eu at 2.42 to 2.44 Å and 2 Ba at 2.96 to 2.97 Å", "O4": "2 Cu at 1.85 and 2.26 Å (180° apart) and 4 Ba at 2.74 Å"}, "shortest_distances_of_other_pairs_Å": {"Eu–Cu": 3.23, "Ba–Cu": 3.38, "Cu–Cu": 3.47, "Ba–Eu": 3.73, "Ba–Ba": 3.84, "Eu–Eu": 3.84}, "lowest_mixture_of_other_formulas": [{"formula": "Ba2EuCu4O8", "space_group": "Cmmm", "share_of_atoms": 0.641, "formation_energy_eV_per_atom": -1.791, "structure_is_from": "the Materials Project"}, {"formula": "BaEu2CuO5", "space_group": "P4/mbm", "share_of_atoms": 0.154, "formation_energy_eV_per_atom": -2.583, "structure_is_by_analogy": true}, {"formula": "Ba4Cu2O7", "space_group": "P2_1/c", "share_of_atoms": 0.111, "formation_energy_eV_per_atom": -2.115, "structure_is_by_analogy": true}, {"formula": "Ba2Cu3O6", "space_group": "P2/m", "share_of_atoms": 0.094, "formation_energy_eV_per_atom": -1.609, "structure_is_from": "Alexandria"}], "energy_above_that_mixture_meV_per_atom": 1}, "measured": ["The measured superconducting critical temperature is 92 K, on a powder (Piazza et al., arXiv:cond-mat/0102337, 2001)."], "notes_on_the_results": {"notes": ["Through its 10 O, Ba shares faces with 4 Ba, 1 Eu and 4 Cu, edges with 1 Ba and 4 Cu, and corners with 6 Ba and 4 Eu. Through its 8 O, Eu shares faces with 2 Ba, edges with 4 Eu and 8 Cu, and corners with 8 Ba. Through its 4 O, Cu1 shares edges with 8 Ba, and corners with 4 Cu (Cu–O–Cu 180°). Through its 5 O, Cu2 shares faces with 4 Ba, edges with 4 Eu, and corners with 5 Cu (Cu–O–Cu 165 to 180°).", "The relaxed crystal is itself among the listed phases, one from the Materials Project, and the Materials Project or the COD lists a sample in its space group.", "Its Eu has a moment of about 6 μB, which marks it as trivalent, or nearly so. The real trivalent ion has no moment in its ground state, since its orbital moment, which is left out here, cancels its spin. r²SCAN also puts its one empty majority-spin 4f level at or just above the Fermi level, which closes any real gap or makes it far too narrow."]}, "run_times": {"relaxation_and_ground_state": ["r²SCAN single point, 6 runs (13 atoms, spin-polarised): from 19 s (50 k-points) to 43 s (144 k-points, light settings) on 4 vCPUs, summing to 3.3 min.", "r²SCAN single point, 9 runs (spin-polarised): from 17 s (26 atoms, 72 k-points, light settings) to 2.9 min (26 atoms, 243 k-points) on 16 vCPUs (AMD EPYC), summing to 6.0 min.", "r²SCAN relaxation, 2 runs (spin-polarised): 32 s (13 atoms, 200 k-points, 7 steps) and 86 s (26 atoms, 243 k-points, 5 steps) on 16 vCPUs (AMD EPYC).", "r²SCAN single point with band energies (26 atoms, 243 k-points, bands at 110 k-points, spin-polarised): 2.4 min on 16 vCPUs (AMD EPYC).", "Together these used 3.0 vCPU-hours."]}}